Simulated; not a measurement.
{"formula": "YZnInS3", "space_group": "Cmcm", "property": "band gap", "method": {"name": "HSE06, without phonons or spin–orbit coupling, but for the values that name the coupling", "program": "dft", "known_error": "In our tests on 150 semiconductors to which it gave 1 to 4 eV, HSE06 missed the measured gap by 0.3 eV on average, and was up to about 1 eV too narrow in ionic ones."}, "notes": ["Coordinates of k are in the reciprocal axes of the conventional cell."], "structure": {"cell": {"a": 3.947, "b": 14.125, "c": 10.552}, "sites": [["Y", "4a", 0, 0, 0], ["Zn", "4c", 0, 0.4625, 0.25], ["In", "4c", 0, 0.7491, 0.25], ["S", "4c", 0, 0.0611, 0.25], ["S", "8f", 0, 0.3751, 0.0658]], "relaxed_in": "r²SCAN", "starting_structure": "a calculated one from the Open Quantum Materials Database"}, "values": {"band_gap_eV": 2.59, "gap_type": "indirect", "valence_top_at": "zone-boundary point k = (0, 1, 0)", "conduction_bottom_at": "zone-boundary point k = (0.5, 0.5, 0.5)", "least_direct_gap_eV": 2.69, "least_direct_gap_at": "zone-boundary point k = (0, 1, 0)", "band_gap_with_spin_orbit_eV": 2.57}, "ground_state": {"method": "r²SCAN", "program": "dft", "energy_above_hull_meV_per_atom": 96, "band_gap_eV": 2.2, "magnetic_order": "none"}, "notes_on_the_results": {"notes": ["The gap with spin–orbit coupling is HSE06's, less the 0.02 eV that the coupling takes from the gap in r²SCAN on this structure."]}, "run_times": {"this_property": ["HSE06 single point with band energies (12 atoms, 48 k-points, bands at 1 k-point): 24 s on 16 vCPUs (AMD EPYC).", "r²SCAN+SOC single point with band energies (12 atoms, 48 k-points, with a search for the band edges over many further k-points): 19 s on 16 vCPUs (AMD EPYC).", "Together these used 11 vCPU-minutes.", "Of these, the runs added for a study of the band edges with spin–orbit coupling (methods run: r²SCAN+SOC) used 5.1 vCPU-minutes.", "A calculation may also rest on runs that weren't added for it."]}}